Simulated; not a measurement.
{"formula": "Cs3As", "space_group": "P6_3cm", "property": "relaxed structure and ground state", "method": {"name": "PBE+D3", "program": "dft", "in_general": "The crystal is relaxed with density functional theory in a plane-wave PAW code, using PBE+D3, with spin. That is PBE, a GGA functional, with the D3(BJ) correction for dispersion forces. DFT starts from a learned potential's guess (PET-MAD or PET-OMat) where that lies near the starting structure, and from the starting structure too where the guess goes far. A few collinear magnetic orders are tried wherever a moment survives, and the relaxation keeps the starting symmetry unless such an order lowers it. All this is at 0 K, for perfectly ordered crystals, without zero-point energy, spin–orbit coupling or a Hubbard U."}, "values": {"volume_Å3_per_atom": 46.82, "density_g_per_cm3": 4.2, "formation_energy_eV_per_atom": -0.297, "band_gap_eV": 0.07, "least_direct_gap_eV": 0.1, "magnetic_order": "none"}, "structure": {"cell": {"a": 10.776, "c": 11.173}, "sites": [["Cs", "2a", 0, 0, 0], ["Cs", "4b", "1/3", "2/3", 0.1342], ["Cs", "6c", 0.2877, 0, 0.2467], ["Cs", "6c", 0.3729, 0, 0.9144], ["As", "6c", 0.3269, 0, 0.5802]], "relaxed_in": "PBE+D3", "starting_structure": "a measured one from the Crystallography Open Database", "before_relaxation": {"space_group": "P6_3cm", "cell": {"a": 10.783, "c": 11.147}, "sites": [["Cs", "2a", 0, 0, 0], ["Cs", "4b", "1/3", "2/3", 0.1258], ["Cs", "6c", 0.2957, 0, 0.2427], ["Cs", "6c", 0.3669, 0, 0.9112], ["As", "6c", 0.3284, 0, 0.5773]]}}, "measured": ["Measured at an unlisted temperature: a = 10.783 Å and c = 11.147 Å (Hirt and Deiseroth, Zeitschrift für Kristallographie - New Crystal Structures 218, 6, 2003; COD 8100296). The relaxed volume is 0.1% larger. In the measured cell, the relaxed fractional coordinates put every atom within 0.09 Å of its measured place."], "notes_on_the_results": {"notes": ["Relaxed Cs₃As: space group P6_3cm, 24 atoms in the primitive cell, 46.82 Å³ per atom, 4.20 g/cm³", "Neighbours: Cs1 has 3 As at 3.64 Å [CsAs₃, with angles of 114°]. Cs2 has 3 As at 3.68 Å [CsAs₃, with angles of 117°]. Cs3 has 3 As (1 at 3.75 and 2 at 3.82 Å) and 1 Cs at 3.82 Å [CsAs₃, with angles of 106 and 122°; 1 more As at 4.55 Å]. Cs4 has 4 As (1 at 3.73, 1 at 3.77 and 2 at 4.22 Å) and 7 Cs at 3.82 to 4.19 Å [CsAs₄ tetrahedron, uneven bonds, angles 93 to 127°]. As has 10 Cs at 3.64 to 4.22 Å.", "Formation energy: −0.297 eV per atom, from bcc Cs (space group Im-3m) and grey As (space group R-3m).", "Magnetism: no moments survive from a start with parallel spins.", "Band gap (PBE+D3): 0.07 eV, indirect, from M to Γ. The least direct gap is 0.10 eV, at Γ."]}, "run_times": {"this_calculation": ["PBE+D3 single point, 2 runs (24 atoms): 55 s (18 k-points, spin-polarised) and 1.8 min (4×4×4 k-mesh, light settings) on 4 vCPUs.", "PBE+D3 single point (24 atoms, 4×4×4 k-mesh, spin-polarised, light settings): 17 s on 16 vCPUs (AMD EPYC).", "PBE+D3 relaxation, 2 runs (24 atoms): 20 s (5×5×5 k-mesh, 2 steps) and 30 s (4×4×4 k-mesh, 6 steps) on 16 vCPUs (AMD EPYC).", "PBE+D3 single point with band energies, 2 runs (24 atoms, 4×4×4 k-mesh): 20 s (bands at 15 k-points) and 74 s (bands at 29 k-points) on 16 vCPUs.", "s-dftd3, D3 dispersion energies at several volumes (24 atoms): 1 s on 4 vCPUs (AMD EPYC).", "Together these used 54 vCPU-minutes."]}}